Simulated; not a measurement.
{"formula": "AgCuSnTe3", "space_group": "P2_1/m", "property": "plasma frequency and Fermi velocity", "method": {"name": "r²SCAN+rVV10", "program": "The DFT code and BoltzTraP2 26.3.1", "known_error": "In our tests on 28 metals, its plasma frequencies missed the measured ones by 13% in the median and were mostly too high, most of all in the magnets Fe and FeSn, at 1.7 and 2.6 times the measured."}, "notes": ["BoltzTraP2 interpolated the bands from 3596 irreducible k-points. The sums over the Fermi surface are at 300 K, without spin–orbit coupling. The plasma frequency is Drude's, unscreened. All electrons are taken to have one mean free path λ, which isn't calculated. Correlations that make electrons heavier are left out."], "structure": {"cell": {"a": 8.3, "b": 4.295, "c": 8.791, "beta": 85.86}, "sites": [["Ag", "2e", 0.1413, 0.25, 0.3345], ["Cu", "2e", 0.5786, 0.25, 0.9912], ["Sn", "2e", 0.6427, 0.25, 0.3208], ["Te", "2e", 0.0969, 0.25, 0.6611], ["Te", "2e", 0.2484, 0.25, 1.0138], ["Te", "2e", 0.6167, 0.25, 0.6632]], "relaxed_in": "r²SCAN+rVV10", "starting_structure": "a calculated one from the Alexandria database"}, "values": {"plasma_frequency_eV": 3.63, "rms_fermi_velocity_1e5_m_per_s": 5.29, "resistivity_times_mean_free_path_1e-16_ohm_m2": 21.6, "lowest_plasma_frequency_eV": 2.91, "highest_plasma_frequency_eV": 3.99, "resistivity_times_mean_free_path_along_best_axis_1e-16_ohm_m2": 18.0, "resistivity_times_mean_free_path_along_worst_axis_1e-16_ohm_m2": 29.3}, "ground_state": {"method": "r²SCAN+rVV10", "program": "dft", "energy_above_hull_meV_per_atom": 84, "magnetic_order": "none"}, "notes_on_the_results": {"notes": ["The plasma frequency is 3.99 eV along b, 3.90 at 21° from a and 2.91 at 21° from the normal to the ab plane, with a root mean square of 3.63.", "The resistivity times λ is 18.0 × 10⁻¹⁶ Ω m² along b, 20.2 at 24° from a and 29.3 at 24° from the normal to the ab plane, with a harmonic mean of 21.6."]}, "run_times": {"this_property": ["r²SCAN+rVV10 single point with band energies, 13 runs (12 atoms, 150 k-points): from 15 s (bands at 77 k-points) to 50 s (bands at 899 k-points) on 16 vCPUs (AMD EPYC), summing to 7.0 min.", "BoltzTraP2, band interpolation and Boltzmann transport, 4 runs (12 atoms, 6 bands): from 4 s (77 irreducible k-points) to 10 s (1,342 irreducible k-points) on 4 vCPUs (AMD EPYC), summing to 25 s.", "BoltzTraP2, band interpolation and Boltzmann transport (12 atoms, 6 bands, 3,596 irreducible k-points): 32 s on 32 vCPUs (Intel Xeon).", "Together these used 2.2 vCPU-hours."]}}